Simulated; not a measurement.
{"formula": "Pd3Au2Ge", "space_group": "Cmmm", "property": "plasma frequency and Fermi velocity", "method": {"name": "r²SCAN", "program": "The DFT code and BoltzTraP2 26.3.1", "known_error": "In our tests on 28 metals, its plasma frequencies missed the measured ones by 13% in the median and were mostly too high, most of all in the magnets Fe and FeSn, at 1.7 and 2.6 times the measured."}, "notes": ["BoltzTraP2 interpolated the bands from 1326 irreducible k-points. The sums over the Fermi surface are at 300 K, without spin–orbit coupling. The plasma frequency is Drude's, unscreened. All electrons are taken to have one mean free path λ, which isn't calculated. Correlations that make electrons heavier are left out."], "values": {"plasma_frequency_eV": 5.12, "rms_fermi_velocity_1e5_m_per_s": 6.55, "resistivity_times_mean_free_path_1e-16_ohm_m2": 13.3, "lowest_plasma_frequency_eV": 4.58, "highest_plasma_frequency_eV": 5.76, "resistivity_times_mean_free_path_along_best_axis_1e-16_ohm_m2": 11.5, "resistivity_times_mean_free_path_along_worst_axis_1e-16_ohm_m2": 15.9}, "structure": {"cell": {"a": 4.26, "b": 12.827, "c": 6.939}, "sites": [["Pd", "4k", 0, 0, 0.2594], ["Pd", "8n", 0, 0.3231, 0.2836], ["Au", "2b", 0.5, 0, 0], ["Au", "2c", 0.5, 0, 0.5], ["Au", "4i", 0, 0.1667, 0], ["Ge", "4j", 0, 0.1545, 0.5]], "relaxed_in": "r²SCAN", "starting_structure": "a calculated one from the Alexandria database"}, "ground_state": {"method": "r²SCAN", "program": "dft", "energy_above_hull_meV_per_atom": 80, "magnetic_order": "none"}, "notes_on_the_results": {"notes": ["The plasma frequency is 5.76 eV along c, 4.96 along a and 4.58 along b, with a root mean square of 5.12. On their own k-mesh, these sums have 0.37 states per eV and atom at the Fermi level.", "The resistivity times λ is 11.5 × 10⁻¹⁶ Ω m² along c, 13.1 along a and 15.9 along b, with a harmonic mean of 13.3."]}, "run_times": {"this_property": ["r²SCAN single point with band energies, 8 runs (12 atoms, 216 k-points): from 18 s (bands at 83 k-points) to 51 s (bands at 320 k-points) on 16 vCPUs (Intel Xeon), summing to 4.5 min.", "BoltzTraP2, band interpolation and Boltzmann transport, 4 runs (12 atoms, 6 bands): from 6 s (83 irreducible k-points) to 14 s (1,326 irreducible k-points) on 4 vCPUs (AMD EPYC), summing to 34 s.", "Together these used 75 vCPU-minutes."]}}